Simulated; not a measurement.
{"series": "CHCHCHCHC* + O* → CCHCHCHC* + OH*, on the clean faces of conductors", "what_changes": "the face", "about": "These values are gathered from the members' own records, and the series may have further members that aren't given here. A pair of members is compared in the methods that have both. The methods disagree on it if two put it in opposite orders, each by more than any stated margin, and it's otherwise too close to tell if one is within that margin. Signs are counted likewise. A percentage is null where the mean size is within the margin. Agreement between methods doesn't show that they're right.", "quantities": [{"quantity": "the reaction's energy, in eV", "methods_and_checks": ["Plane-wave PAW DFT. rev-vdW-DF2 made the structures and vibrations, from starts that learned potentials proposed, and r²SCAN+rVV10, optB88-vdW and RPBE are single points on those structures. optB88-vdW is close kin to rev-vdW-DF2, so their agreement shows little, and RPBE has no dispersion, so it binds large fragments too weakly. A star marks what is adsorbed. Each fragment is alone in its cell on a clean face, where a film that grows is crowded and rough. Energies are electronic, with no zero-point energy unless they say so. Against 9 binding energies of H, O and small molecules on Ru, Rh and Ir, derived from measurements, the mean absolute error was 0.33 eV (29% of the mean size) in rev-vdW-DF2, 0.49 (43%) in r²SCAN+rVV10, 0.33 (29%) in optB88-vdW and 0.29 (25%) in RPBE. In rev-vdW-DF2, all of them were too strong. RPBE's error is mostly that of NH₃ and two alkanes, which it binds too weakly or not at all. In rev-vdW-DF2, 7 differences between them of over 0.2 eV (0.61 on average) were 25% off, and 100% had the right sign. So rev-vdW-DF2 missed our pass mark (0.2 eV and 25%, with differences under 50% off and 85% right in sign). Trends between faces are barely tested. No measured case had a halogen, a precursor or a large ligand, or was on Mo or a compound."], "members": [{"member": "Co(0001)", "rev-vdW-DF2": -0.02, "r²SCAN+rVV10": -0.18, "optB88-vdW": -0.12, "RPBE": -0.36}, {"member": "Ir(111)", "rev-vdW-DF2": 0.09, "r²SCAN+rVV10": 0.08, "optB88-vdW": 0.05, "RPBE": -0.05}, {"member": "Ir(211)", "rev-vdW-DF2": 0.01, "r²SCAN+rVV10": -0.02, "optB88-vdW": 0.08, "RPBE": 0.2}, {"member": "Pt(111)", "rev-vdW-DF2": -0.13, "r²SCAN+rVV10": 0.04, "optB88-vdW": -0.24, "RPBE": -0.48}, {"member": "Rh(111)", "rev-vdW-DF2": 0.06, "r²SCAN+rVV10": -0.02, "optB88-vdW": 0.05, "RPBE": 0.02}, {"member": "Ru(0001)", "rev-vdW-DF2": 0.31, "r²SCAN+rVV10": 0.36, "optB88-vdW": 0.29, "RPBE": 0.25}, {"member": "Ru(10-11)", "rev-vdW-DF2": 0.29, "r²SCAN+rVV10": 0.25, "optB88-vdW": 0.25, "RPBE": 0.27}, {"member": "Ru(10-15)", "rev-vdW-DF2": -0.33, "r²SCAN+rVV10": -0.33, "optB88-vdW": -0.38, "RPBE": -0.42}], "agreement": {"margin": 0.05, "all methods but RPBE": {"on_each_member's_sign": {"agree": 3, "disagree": 0, "too_close_to_tell": 5}, "on_each_pair's_order": {"agree": 19, "disagree": 3, "too_close_to_tell": 6}}, "all methods": {"on_each_member's_sign": {"agree": 3, "disagree": 0, "too_close_to_tell": 5}, "on_each_pair's_order": {"agree": 17, "disagree": 6, "too_close_to_tell": 5}}, "r²SCAN+rVV10 against rev-vdW-DF2": {"on_each_member's_sign": {"agree": 4, "disagree": 0, "too_close_to_tell": 4}, "on_each_pair's_order": {"agree": 20, "disagree": 3, "too_close_to_tell": 5}, "mean_difference": -0.0125, "mean_absolute_difference_as_percent_of_the_mean_size": 43.5, "mean_absolute_difference_in_changes_between_members_as_percent_of_their_mean_size": 44.5}, "optB88-vdW against rev-vdW-DF2": {"on_each_member's_sign": {"agree": 4, "disagree": 0, "too_close_to_tell": 4}, "on_each_pair's_order": {"agree": 23, "disagree": 0, "too_close_to_tell": 5}, "mean_difference": -0.0375, "mean_absolute_difference_as_percent_of_the_mean_size": 35.5, "mean_absolute_difference_in_changes_between_members_as_percent_of_their_mean_size": 25.9}, "RPBE against rev-vdW-DF2": {"on_each_member's_sign": {"agree": 4, "disagree": 0, "too_close_to_tell": 4}, "on_each_pair's_order": {"agree": 21, "disagree": 2, "too_close_to_tell": 5}, "mean_difference": -0.106, "mean_absolute_difference_as_percent_of_the_mean_size": 99.2, "mean_absolute_difference_in_changes_between_members_as_percent_of_their_mean_size": 82.0}}}, {"quantity": "the barrier, as the rise from the reactants to the highest of them, the top and the products, in eV", "methods_and_checks": ["Plane-wave PAW DFT. rev-vdW-DF2 made the structures and vibrations, from starts that learned potentials proposed, and r²SCAN+rVV10, optB88-vdW and RPBE are single points on those structures. optB88-vdW is close kin to rev-vdW-DF2, so their agreement shows little, and RPBE has no dispersion, so it binds large fragments too weakly. A star marks what is adsorbed. Each fragment is alone in its cell on a clean face, where a film that grows is crowded and rough. Energies are electronic, with no zero-point energy unless they say so. Against 15 barriers of small molecules on Ru, Rh, Ir and NiAl, derived from measurements (three are those of functionals that match molecular beams, one of them RPBE), the mean absolute error was 0.41 eV (46% of the mean size) in rev-vdW-DF2, 0.50 (55%) in r²SCAN+rVV10, 0.35 (39%) in optB88-vdW and 0.16 (18%) in RPBE. On average rev-vdW-DF2 put the 7 from the gas 0.56 eV (77%) too low, the 5 splittings on the surface 0.29 eV (31%) too low and the 3 recombinations 0.28 eV (22%) too high. In rev-vdW-DF2, 29 differences between them of over 0.2 eV (0.87 on average) were 58% off, and 86% had the right sign. So rev-vdW-DF2 missed our pass mark (0.2 eV and 25%, with differences under 50% off and 85% right in sign). RPBE met it. Trends between faces are barely tested. No measured case had a halogen, a precursor or a large ligand, or was on Mo or a silicide."], "members": [{"member": "Co(0001)", "note": "The top changes the cell's moment by -2.7 μB in rev-vdW-DF2, but by -0.7 in r²SCAN+rVV10, so their magnetic states may differ. The top had the program's warning on its electronic state: unconfirmed state.", "rev-vdW-DF2": 1.06, "r²SCAN+rVV10": 1.02, "optB88-vdW": 1.09, "RPBE": 1.02}, {"member": "Ir(111)", "rev-vdW-DF2": 1.48, "r²SCAN+rVV10": 1.63, "optB88-vdW": 1.5, "RPBE": 1.41}, {"member": "Ir(211)", "rev-vdW-DF2": 1.38, "r²SCAN+rVV10": 1.41, "optB88-vdW": 1.42, "RPBE": 1.54}, {"member": "Pt(111)", "rev-vdW-DF2": 1.31, "r²SCAN+rVV10": 1.44, "optB88-vdW": 1.33, "RPBE": 1.29}, {"member": "Rh(111)", "rev-vdW-DF2": 1.39, "r²SCAN+rVV10": 1.44, "optB88-vdW": 1.42, "RPBE": 1.39}, {"member": "Ru(0001)", "rev-vdW-DF2": 1.41, "r²SCAN+rVV10": 1.54, "optB88-vdW": 1.44, "RPBE": 1.39}, {"member": "Ru(10-11)", "rev-vdW-DF2": 1.31, "r²SCAN+rVV10": 1.41, "optB88-vdW": 1.3, "RPBE": 1.34}, {"member": "Ru(10-15)", "rev-vdW-DF2": 1.43, "r²SCAN+rVV10": 1.53, "optB88-vdW": 1.42, "RPBE": 1.51}], "agreement": {"margin": 0.05, "all methods but RPBE": {"on_each_member's_sign": {"agree": 8, "disagree": 0}, "on_each_pair's_order": {"agree": 16, "disagree": 0, "too_close_to_tell": 12}}, "all methods": {"on_each_member's_sign": {"agree": 8, "disagree": 0}, "on_each_pair's_order": {"agree": 12, "disagree": 3, "too_close_to_tell": 13}}, "r²SCAN+rVV10 against rev-vdW-DF2": {"on_each_member's_sign": {"agree": 8, "disagree": 0}, "on_each_pair's_order": {"agree": 16, "disagree": 0, "too_close_to_tell": 12}, "mean_difference": 0.0812, "mean_absolute_difference_as_percent_of_the_mean_size": 6.8, "mean_absolute_difference_in_changes_between_members_as_percent_of_their_mean_size": 53.8}, "optB88-vdW against rev-vdW-DF2": {"on_each_member's_sign": {"agree": 8, "disagree": 0}, "on_each_pair's_order": {"agree": 20, "disagree": 0, "too_close_to_tell": 8}, "mean_difference": 0.0188, "mean_absolute_difference_as_percent_of_the_mean_size": 1.8, "mean_absolute_difference_in_changes_between_members_as_percent_of_their_mean_size": 15.3}, "RPBE against rev-vdW-DF2": {"on_each_member's_sign": {"agree": 8, "disagree": 0}, "on_each_pair's_order": {"agree": 15, "disagree": 1, "too_close_to_tell": 12}, "mean_difference": 0.015, "mean_absolute_difference_as_percent_of_the_mean_size": 3.9, "mean_absolute_difference_in_changes_between_members_as_percent_of_their_mean_size": 61.8}}}]}